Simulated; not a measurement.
{"formula": "MgAgSn2", "space_group": "P4/mmm", "property": "optical response and colour of a metal", "method": {"name": "r²SCAN", "program": "dft", "known_error": "In our tests on 21 metals, its reflectance near 633 nm missed the measured one by 4 percentage points in the median, but by 19 to 28 in copper, TiN and AuAl₂, and in an earlier test by 38 in VN."}, "notes": ["The spectrum is that of independent particles, without local fields or spin–orbit coupling. The free electrons' damping isn't calculated, but taken as 0.1 eV. The transitions between bands are smeared by 0.1 eV, and their lifetimes, which would smooth peaks and dips, are left out.", "A reflectance is a flat surface's at normal incidence, and the colour is that of its mirror reflection in daylight. They and ε are means over polarisations. The film is free-standing and has that mean ε, and the sunlight is AM1.5G. The sphere is far smaller than the wavelength, and a value for a range is a mean over photon energy. The dip is the lowest clear local minimum from 390 to 750 nm, and its place is only rough.", "r²SCAN puts the filled d bands of Ag too high, so any transitions from them begin too low, in a true metal by some tenths of an eV.", "The lowest plasmon is taken as the first energy at which ε₁ rises through zero with an ε₂ under 2, or under 5 if that zero is sharp. The strongest peak of energy loss can lie far higher. Over 8 eV ε₁ often grazes zero, so the plasmon can be many eV wide, and another zero could have counted. Its energy hasn't been tested against measurement.", "The remaining notes are on the crystal's structure and ground state.", "r²SCAN puts grey tin, the reference for Sn, about 0.1 eV per atom too far below white tin, the metal (against the real difference in Mehl et al., arXiv:2010.07168). So a metal's formation energy can be about 0.1 eV too high for each Sn atom, as our fit to measured intermetallics also finds, with a wide scatter. That changes its energy above the hull only where elemental Sn is a competing phase."], "values": {"unscreened_plasma_energy_of_free_electrons_eV": 8.3, "least_unscreened_plasma_energy_over_polarisations_eV": 7.47, "polarisation_of_plasmon_and_onset": "across c", "lowest_plasmon_eV": 12.73, "interband_onset_eV": null, "reflectance_percent": {"450 nm": 74, "550 nm": 75, "633 nm": 67, "650 nm": 65}, "permittivity_at_633_nm": {"ε1": -17, "ε2": 24}, "dip_in_reflectance": {"wavelength_nm": 660, "reflectance_percent": 64}, "interband_ε2": {"0.5 eV": 110, "0.75 eV": 67, "1 eV": 40, "1.25 eV": 19, "1.5 eV": 15, "2 eV": 22, "3 eV": 11, "5 eV": 3.0}, "plasmonic_quality_−ε1/ε2_at_633_nm": 0.7, "colour_CIELAB": {"L*": 89, "a*": -5, "b*": 0, "C*": 5}, "sunlight_absorbed_by_an_opaque_piece_percent": 20, "daylight_through_a_10_nm_film_percent": 19, "width_of_hyperbolic_range_eV": 0.0, "absorption_of_a_small_sphere_in_water_um2_per_um3": {"400 to 700 nm": 9.8, "700 to 1350 nm": 2.9}, "mean_interband_ε2_from_800_to_2500_nm": 44}, "structure": {"cell": {"a": 4.566, "c": 4.312}, "sites": [["Mg", "1a", 0, 0, 0], ["Ag", "1c", 0.5, 0.5, 0], ["Sn", "2e", 0, 0.5, 0.5]], "relaxed_in": "r²SCAN", "starting_structure": "a calculated one from the Alexandria database"}, "ground_state": {"method": "r²SCAN", "program": "dft", "energy_above_hull_meV_per_atom": 149, "magnetic_order": "none"}, "notes_on_the_results": {"notes": ["The free electrons' plasma energy is 8.30 eV (8.7 across c and 7.5 along c). The plasmon is given for light polarised across c, where the crystal conducts best. With the transitions between bands, the lowest plasmon lies at 12.73 eV, where that polarisation's ε₁ rises through zero and ε₂, with the free electrons' part, is 0.36.", "Up to 8 eV, the mean ε₂ of the transitions between bands has local peaks of 22 at 2.0 eV and 13 at 3.3 eV. For light polarised across c, the ε₂ of the transitions between bands is already over 1 at 0.3 eV, the lowest energy that is looked at, so no onset is given. A clear window, in which it stays under 1 just above the plasmon, is looked for only where the plasmon lies under 5 eV.", "At 633 nm, by axis, ε is −27 + 28i across c and 5.1 + 15i along c. Depending on the polarisation, it reflects 79% across c and 45% along c, a contrast of 34 points.", "Between 0.5 and 5 eV, a small sphere of it in water absorbs with its most prominent peak at 3.24 eV, where its cross-section for each volume is 25 μm² per μm³ and ε is −8.7 + 8.4i for the polarisation that absorbs most. By 5 eV that cross-section has risen further, to 113. The sphere's plasmon needs ε₁ near −3.5 and a small ε₂.", "From 1.82 eV to 2.34 eV, ε₁ is negative for one polarisation and positive for another. But to count as hyperbolic it has to be larger in size than ε₂ in both, and no such range is 0.05 eV wide. Within that stretch it comes nearest at 1.96 eV, where ε is −28 + 28i across c and 5.1 + 15i along c."]}, "run_times": {"this_property": ["r²SCAN single point with independent-particle optics (4 atoms, 640 k-points, 320-point k-mesh for the optics, 57 bands, k·p interpolation between the k-points): 26 s on 4 vCPUs (AMD EPYC)."]}}